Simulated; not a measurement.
{"formula": "MgFe4Rh5", "space_group": "P4/mmm", "property": "orbital make-up of the electronic states", "method": {"name": "r²SCAN, with Löwdin's projections of the states", "program": "our DFT code", "known_error": "In our tests on 61 crystals, our DFT code and VASP agreed within 0.05 eV on a centre and 1 point on a share nine times in ten, but another choice of orbitals often changes a share by 10 to 60% of itself, and typically moves a centre by 0.1 eV, or by 0.3 for an early metal's d and 0.7 for a metal's p."}, "notes": ["Our DFT code projects the states on free atoms' orbitals, made orthogonal by Löwdin's method, and our own script averages over energy, so counts and shares are approximate.", "A shell's centre is the mean energy of the middle 80% of its filled states, over all its element's atoms, and its marks are the means around their 10% and 90% points. Its count includes its share of the bonds, so a formally empty shell has one too.", "Energies are from the Fermi level, and states are counted down to −12 eV. A shell may have gaps between its marks, so its centre is a mean and needn't be a level. Weight in a distant band can pull a mark far out, and the centre too.", "Densities of states are of both spins, and are converged to about 5%, except beside narrow peaks and in dips. Those at the Fermi level are averaged over about 0.1 eV, so beside a steep edge they take in its tail.", "The rest of the states lies in shells that aren't named, such as most elements' outer s, or in no orbital, as between the atoms. Most metals' empty p shells aren't projected on, so their neighbours' counts and shares take in part of that weight.", "The remaining notes are on the crystal's structure and ground state.", "r²SCAN puts the magnetic metals Cr, Fe and Co too low in energy beside many of their compounds, so one that has been made can seem unstable, most of all where that element is among its competing phases.", "r²SCAN can give a metal moments that are too large, or that the real one lacks, and can choose the wrong order."], "caution": "The crystal's structure or ground state is in some doubt; see the notes after the results.", "structure": {"cell": {"a": 3.007, "c": 15.155}, "sites": [["Mg", "1a", 0, 0, 0], ["Fe", "2g", 0, 0, 0.202], ["Fe", "2g", 0, 0, 0.4011], ["Rh", "1d", 0.5, 0.5, 0.5], ["Rh", "2h", 0.5, 0.5, 0.1107], ["Rh", "2h", 0.5, 0.5, 0.3038]], "relaxed_in": "r²SCAN", "starting_structure": "a calculated one from the Alexandria database"}, "values": {"filled_shells": {"Fe 3d": {"electrons_per_atom": 6.4, "centre_eV": -4.1, "lower_mark_eV": -5.8, "upper_mark_eV": -1.7}, "Rh 4d": {"electrons_per_atom": 8.5, "centre_eV": -3.08, "lower_mark_eV": -5.4, "upper_mark_eV": -1.4}}, "states_at_the_fermi_level_per_eV_per_atom": 0.44, "mean_states_per_eV_per_atom_in_ranges_from_the_fermi_level": {"−1.5 to 0 eV": 0.57, "−0.3 to 0 eV": 0.27, "0 to 0.3 eV": 0.74, "0 to 1.5 eV": 1.11}, "shares_at_the_fermi_level_percent": {"Fe 3d": 65, "Rh 4d": 21, "the rest": 14}, "states_at_the_fermi_level_per_eV_per_atom_of_its_element": {"Fe 3d": 0.71, "Rh 4d": 0.18}}, "ground_state": {"method": "r²SCAN", "program": "our DFT code", "energy_above_hull_meV_per_atom": 5, "magnetic_order": "ferromagnetic"}, "notes_on_the_results": {"notes": ["Within 1.5 eV of the Fermi level the density of states, per eV and atom and averaged over about 0.1 eV, is highest (1.56) at the lower end of that range. Within 1.5 eV of the Fermi level it is lowest (0.16) at −0.40 eV.", "The remaining notes are on the crystal's structure and ground state.", "The ground state leaves out spin–orbit coupling, which is strong on Rh, and can change or remove the moments, and with them the order and any gap."]}, "run_times": {"this_property": ["Our DFT code, r²SCAN single point with density of states (10 atoms, 432 k-points, 2,420-point k-mesh for the density of states, spin-polarised): 39 s on 16 vCPUs (AMD EPYC)."]}}